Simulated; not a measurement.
{"formula": "CaZn2(AsO4)2·4H2O", "space_group": "Pc", "property": "electric field gradients and quadrupole couplings", "method": {"name": "r²SCAN", "program": "dft", "known_error": "In our tests on 74 crystals, 83 quadrupole couplings of various elements lay typically 10% from the measured ones, and within 25% four times in five, though small ones can be far off."}, "notes": ["The gradients are for atoms at rest. Vzz is the tensor's principal value of largest size. A coupling is the size of eQVzz/h, for the isotope's tabulated quadrupole moment Q (Stone, IAEA, INDC(NDS)-0833, 2021). A site's number counts its element's sites in the structure's order.", "Our tests had no ²H. Where water or a CH₃, NH₃ or NH₄ group turns, a measured coupling is an average, and can be far smaller.", "The remaining notes are on the crystal's structure and ground state.", "The gap in r²SCAN is typically 20 to 30% too narrow, by our tests."], "caution": "Some of these results are doubtful; see the notes after them.", "structure": {"cell": {"a": 9.365, "b": 5.315, "c": 10.909, "beta": 92.15}, "sites": [["Ca", "2a", 0.0044, 0.2321, 0.0024], ["Zn", "2a", 0.4931, 0.0442, 0.8933], ["Zn", "2a", 0.4977, 0.4506, 0.5943], ["H", "2a", 0.0453, 0.4344, 0.7249], ["H", "2a", 0.0418, 0.2366, 0.3568], ["H", "2a", 0.1999, 0.1529, 0.6188], ["H", "2a", 0.2515, 0.0843, 0.182], ["H", "2a", 0.7469, 0.3671, 0.8484], ["H", "2a", 0.8232, 0.3775, 0.3848], ["H", "2a", 0.9334, 0.2962, 0.6371], ["H", "2a", 0.9421, 0.0648, 0.2714], ["As", "2a", 0.3099, 0.4752, 0.3335], ["As", "2a", 0.6786, 0.0296, 0.1551], ["O", "2a", 0.1391, 0.4787, 0.8693], ["O", "2a", 0.1915, 0.0288, 0.1117], ["O", "2a", 0.3364, 0.3911, 0.6966], ["O", "2a", 0.3403, 0.1626, 0.3274], ["O", "2a", 0.4246, 0.3864, 0.94], ["O", "2a", 0.572, 0.1163, 0.5433], ["O", "2a", 0.6368, 0.333, 0.1699], ["O", "2a", 0.6432, 0.1296, 0.7844], ["O", "2a", 0.8122, 0.4486, 0.9087], ["O", "2a", 0.8521, 0.0047, 0.6263], ["O", "2a", 0.9729, 0.0968, 0.3571], ["O", "2a", 1.0001, 0.439, 0.6425]], "relaxed_in": "r²SCAN", "starting_structure": "a measured one from the Crystallography Open Database"}, "values": {"sites": {"Ca": {"Vzz_1e21_V_per_m2": 0.66, "asymmetry": 0.45, "isotope": "43Ca", "quadrupole_coupling_size_MHz": 0.648, "highest_NQR_line_MHz": 0.136}, "Zn1": {"Vzz_1e21_V_per_m2": -3.03, "asymmetry": 0.69, "isotope": "67Zn", "quadrupole_coupling_size_MHz": 8.93, "highest_NQR_line_MHz": 2.49}, "Zn2": {"Vzz_1e21_V_per_m2": 3.16, "asymmetry": 0.58, "isotope": "67Zn", "quadrupole_coupling_size_MHz": 9.32, "highest_NQR_line_MHz": 2.64}, "H1": {"Vzz_1e21_V_per_m2": 3.43, "asymmetry": 0.13, "isotope": "2H", "quadrupole_coupling_size_MHz": 0.237, "highest_NQR_line_MHz": 0.185}, "H2": {"Vzz_1e21_V_per_m2": 3.25, "asymmetry": 0.12, "isotope": "2H", "quadrupole_coupling_size_MHz": 0.224, "highest_NQR_line_MHz": 0.175}, "H3": {"Vzz_1e21_V_per_m2": 3.87, "asymmetry": 0.1, "isotope": "2H", "quadrupole_coupling_size_MHz": 0.267, "highest_NQR_line_MHz": 0.208}, "H4": {"Vzz_1e21_V_per_m2": 3.46, "asymmetry": 0.15, "isotope": "2H", "quadrupole_coupling_size_MHz": 0.239, "highest_NQR_line_MHz": 0.188}, "H5": {"Vzz_1e21_V_per_m2": 3.34, "asymmetry": 0.11, "isotope": "2H", "quadrupole_coupling_size_MHz": 0.231, "highest_NQR_line_MHz": 0.179}, "H6": {"Vzz_1e21_V_per_m2": 4.08, "asymmetry": 0.1, "isotope": "2H", "quadrupole_coupling_size_MHz": 0.282, "highest_NQR_line_MHz": 0.219}, "H7": {"Vzz_1e21_V_per_m2": 3.24, "asymmetry": 0.14, "isotope": "2H", "quadrupole_coupling_size_MHz": 0.224, "highest_NQR_line_MHz": 0.176}, "H8": {"Vzz_1e21_V_per_m2": 3.33, "asymmetry": 0.12, "isotope": "2H", "quadrupole_coupling_size_MHz": 0.23, "highest_NQR_line_MHz": 0.179}, "As1": {"Vzz_1e21_V_per_m2": 4.45, "asymmetry": 0.72, "Vzz_axis": "towards a neighbouring O", "isotope": "75As", "quadrupole_coupling_size_MHz": 33.5, "highest_NQR_line_MHz": 18.1}, "As2": {"Vzz_1e21_V_per_m2": 6.08, "asymmetry": 0.47, "Vzz_axis": "at 71° to its shortest bond (to O)", "isotope": "75As", "quadrupole_coupling_size_MHz": 45.7, "highest_NQR_line_MHz": 23.7}, "O1": {"Vzz_1e21_V_per_m2": 12.7, "asymmetry": 0.09, "isotope": "17O", "quadrupole_coupling_size_MHz": 7.85, "highest_NQR_line_MHz": 2.35}, "O2": {"Vzz_1e21_V_per_m2": -14.1, "asymmetry": 0.74, "isotope": "17O", "quadrupole_coupling_size_MHz": 8.72, "highest_NQR_line_MHz": 2.41}, "O3": {"Vzz_1e21_V_per_m2": 13.1, "asymmetry": 0.29, "isotope": "17O", "quadrupole_coupling_size_MHz": 8.11, "highest_NQR_line_MHz": 2.39}, "O4": {"Vzz_1e21_V_per_m2": 13.1, "asymmetry": 0.44, "isotope": "17O", "quadrupole_coupling_size_MHz": 8.08, "highest_NQR_line_MHz": 2.34}, "O5": {"Vzz_1e21_V_per_m2": 11.7, "asymmetry": 0.87, "isotope": "17O", "quadrupole_coupling_size_MHz": 7.25, "highest_NQR_line_MHz": 1.96}, "O6": {"Vzz_1e21_V_per_m2": 11.5, "asymmetry": 0.87, "isotope": "17O", "quadrupole_coupling_size_MHz": 7.12, "highest_NQR_line_MHz": 1.92}, "O7": {"Vzz_1e21_V_per_m2": 13.7, "asymmetry": 0.35, "isotope": "17O", "quadrupole_coupling_size_MHz": 8.5, "highest_NQR_line_MHz": 2.49}, "O8": {"Vzz_1e21_V_per_m2": 12.5, "asymmetry": 0.42, "isotope": "17O", "quadrupole_coupling_size_MHz": 7.72, "highest_NQR_line_MHz": 2.24}, "O9": {"Vzz_1e21_V_per_m2": -13.8, "asymmetry": 0.84, "isotope": "17O", "quadrupole_coupling_size_MHz": 8.55, "highest_NQR_line_MHz": 2.32}, "O10": {"Vzz_1e21_V_per_m2": 13.0, "asymmetry": 0.05, "isotope": "17O", "quadrupole_coupling_size_MHz": 8.04, "highest_NQR_line_MHz": 2.41}, "O11": {"Vzz_1e21_V_per_m2": -12.7, "asymmetry": 0.87, "isotope": "17O", "quadrupole_coupling_size_MHz": 7.87, "highest_NQR_line_MHz": 2.13}, "O12": {"Vzz_1e21_V_per_m2": -13.4, "asymmetry": 0.79, "isotope": "17O", "quadrupole_coupling_size_MHz": 8.33, "highest_NQR_line_MHz": 2.28}}}, "ground_state": {"method": "r²SCAN", "program": "dft", "energy_above_hull_meV_per_atom": 11, "magnetic_order": "none"}, "notes_on_the_results": {"notes": ["By Löwdin's projections, As1's p orbital along the axis of Vzz holds 0.66 electrons, and the two across it 0.67 each on average; As2's p orbital along the axis of Vzz holds 0.67 electrons, and the two across it 0.67 each on average. These counts move charge from anions to cations, so they compare only between sites with like neighbours, and to about 0.03 electron. In our tests an imbalance of under 0.2 electron followed the gradient poorly.", "Where the asymmetry is near 1, Vzz's sign and axis say little."]}, "run_times": {"this_property": ["r²SCAN single point with electric field gradients (50 atoms, 72 k-points): 26 s on 16 vCPUs (AMD EPYC).", "r²SCAN single point (50 atoms, 72 k-points): 46 s on 16 vCPUs (AMD EPYC).", "Together these used 19 vCPU-minutes."]}}